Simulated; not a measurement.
{"formula": "FeSbSe", "space_group": "P2_1/c", "property": "point defect", "of": {"defect": "As on Se's site"}, "method": {"name": "r²SCAN supercell at one k-point, searched from several starting structures in PBEsol, corrected for its size, and set against HSE06's band edges", "program": "VASP 6.6.1, with our DFT code for the band edges and the permittivity, and pydefect 0.10.1 for the correction", "known_error": "Twenty-four acceptors' levels were 0.26 eV from measured ones on average, and mostly too deep; formation energies were 0.5 eV off for Schottky and Frenkel pairs, nearly all in halides, and a like calculation of neutral oxygen vacancies was 0.8 eV off."}, "notes": ["Charges from +1 to −1 were calculated, in a supercell of 72 atoms whose images lie 11.5 Å apart. There, at one mean-value k-point, away from Γ, VASP relaxed seven defect structures with PBEsol, and then, with r²SCAN, the best at each charge that the defect held. A relaxation stops, often at its first step in the second functional, once it is predicted to gain under 4 meV more in the first or 8 meV in the second, and that gain is counted. One that runs out of steps may have up to 50 meV left. The size correction (after Kumagai and Oba) uses a static permittivity of 34 to 36 by axis.", "Only the nearest neighbours are listed, so longer bonds may be left out. HSE06 may make the gap of a non-magnetic compound of Fe far too wide, as it does pyrite's by over 1 eV, so levels may lie nearer one edge or both than is given. The edges' error also passes into the formation energies of charged states, and of those with a shallow or localised carrier."], "caution": "Some of these results are doubtful; see the notes after them.", "structure": {"cell": {"a": 6.205, "b": 6.099, "c": 6.211, "beta": 113.35}, "sites": [["Fe", "4e", 0.2096, 0.0089, 0.202], ["Sb", "4e", 0.3569, 0.638, 0.1248], ["Se", "4e", 0.1461, 0.1376, 0.8278]], "relaxed_in": "r²SCAN", "starting_structure": "a calculated one from the Materials Project"}, "values": {"host_band_gap_eV": 1.17, "stable_charges": [0, -1], "transition_levels": [{"charges": "0/-1", "above_valence_band_eV": 0.74, "below_conduction_band_eV": 0.43}], "formation_energy_with_fermi_level_at_valence_band_top_eV": {"0": -0.22, "-1": 0.52}, "formation_energy_with_fermi_level_in_mid_gap_eV": -0.22, "growth_for_these_energies": {"favours_the_defect": "most", "chemical_potentials_from_elements_at_0_K_eV": {"As": -0.19, "Se": -0.81}, "in_equilibrium_with": ["the phases into which the crystal would decompose, in its place", "elemental Sb", "solid FeAs from the Materials Project"]}, "unpaired_electrons": {"0": 1, "-1": 0}, "capture_of_a_carrier": {"charge_before": -1, "captures": "hole", "zero_phonon_line_eV": 0.74, "relaxation_energy_eV": 0.1, "mean_phonon_energy_meV": null, "huang_rhys_factor": null, "classical_barrier_to_nonradiative_capture_eV": null, "emission_peak_if_radiative_eV": 0.64, "emission_width_at_300_K_eV": 0.17}}, "ground_state": {"method": "r²SCAN", "program": "our DFT code", "energy_above_hull_meV_per_atom": 137, "magnetic_order": "none"}, "notes_on_the_results": {"notes": ["Its formation energy is below zero at every Fermi level, so either the crystal takes up this defect in bulk, or a competing phase that would limit it isn't listed.", "Aligned by the mean electrostatic potential, HSE06's valence-band top lies 0.43 eV below r²SCAN's, and its conduction-band bottom 0.04 eV above r²SCAN's, whose gap is 0.70 eV with the supercell's settings. These values leave out spin–orbit coupling, which hardly changes the ground state's gap. Unless it is said below, a deep level stays put while those edges move, so its depth changes by that edge's shift.", "At a charge of −1, it has 3 Fe at 2.35 to 2.37 Å and 1 Sb at 2.68 Å, where Se had 3 Fe at 2.32 to 2.38 Å and 1 Sb at 2.73 Å. At a charge of 0, with one unpaired electron, it has 3 Fe at 2.32 to 2.42 Å and 1 Sb at 2.67 Å, where Se had 3 Fe at 2.32 to 2.38 Å and 1 Sb at 2.73 Å.", "These energies put the crystal 137 meV per atom above its competing phases of other formulas, so it is taken as level with them, which narrows the chemical potentials' range or fixes them.", "At a charge of −1 the defect can capture a hole from the valence-band top, which frees 0.74 eV. The atoms then move, by 1.5 amu^½ Å in mass-weighted distance, and give 0.10 eV to phonons, so the emission peaks at 0.64 eV. Of that relaxation, 0.02 eV is the correction for the cell's size, mostly for the ions' polarisation beyond it. The motion and its forces are only those within the cell. They relax too little within the cell for the phonons' energy to be told from noise, but by a classical estimate the band is 0.17 eV wide at half its height at 300 K. As it came, that energy is 36 meV, for a Huang–Rhys factor of 2.7, which is only for information. The two states' parabolas cross 1.1 eV up, which is the classical barrier to capture without light. Any error in HSE06's gap passes into these energies. With so little relaxation the barrier can't be told from noise either. In our tests in GaN, this method's emission peaks were 0.15 to 0.9 eV too low.", "With the Fermi level less than 0.65 eV below the conduction-band bottom its energy is below zero, so it would form until it had pushed the Fermi level back. No growth is in equilibrium with so unstable a crystal. Its own atoms' chemical potentials are on average 0.14 eV higher than those that are used, and one element's may be several times that, which would shift the formation energies, but not the levels.", "The remaining notes are on the crystal's structure and ground state.", "Without spin–orbit coupling, a narrow gap in r²SCAN of a compound of Sb, Te, Hg or Tl can be too wide as well as too narrow."]}, "run_times": {"this_property": ["Our DFT code, r²SCAN single point (12 atoms, 48 k-points): 12 s on 4 vCPUs (AMD EPYC).", "Our DFT code, HSE06 single point with band energies (12 atoms, 72 k-points, bands at 8 k-points): 4.6 min on 16 vCPUs (AMD EPYC).", "Our DFT code, HSE06 single point (12 atoms, 72 k-points): 1.9 min on 16 vCPUs (AMD EPYC).", "Our DFT code, r²SCAN single point with band energies (12 atoms, 96 k-points, bands at 4 k-points): 15 s on 4 vCPUs (AMD EPYC).", "Our DFT code, r²SCAN DFPT Γ-point phonons, permittivity and Born charges with their ground state (12 atoms, 180 k-points, further k-points of its own for the field's response): 4.6 min on 16 vCPUs (Intel Xeon).", "pydefect, finite-size charge corrections, 6 runs: 2 to 3 s each on 4 vCPUs, summing to 13 s.", "Its runs, timed or not, include those on the perfect crystal, and any on an element, but not those behind its hull of competing phases."]}}